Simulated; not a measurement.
{"series": "Core levels after a step on bare Ru(0001): TiL₄ dissociates at its bond to L", "what_changes": "the ligand L", "about": "These values are gathered from the members' own records, and the series may have further members that aren't given here. A pair of members is compared in the methods that have both. The methods disagree on it if two put it in opposite orders, each by more than any stated margin, and it's otherwise too close to tell if one is within that margin. Signs are counted likewise. A percentage is null where the mean size is within the margin. Agreement between methods doesn't show that they're right.", "quantities": [{"quantity": "Ti 2p3/2 binding energy from the Fermi level, in eV", "methods_and_checks": ["Plane-wave PAW DFT in VASP 6.6.1, as the difference of total energies with and without a core hole, corrected on a surface for the hole's periodic images. Each functional takes the same structure, which r²SCAN+rVV10 in our DFT code relaxed, mostly from a learned potential's proposal. Each element's binding energies are tied to one measured line, so the functionals' agreement on their size shows little, and it's their changes between members that test them. The runs have a frozen core, and on our test molecules r²SCAN's 2p shifts of Al, Si, P and S were on average 6 to 7% larger than all-electron PySCF's, by up to 0.6 eV, and some metals' were off by as large a share or more. A small shift whose initial- and final-state parts nearly cancel can be off by a larger one. A member with unlike atoms of an element gives the sort that its note names. Unless the quantity names an element, that atom can be of another element from one member to the next, as the one that binds comes first. Outside metals each face has its own zero, its vacuum level, so a change of binding energy between faces includes that of their potentials, and spectra wouldn't show it as it stands. Members can differ in their site and coverage, and their own records have the known errors."], "members": [{"member": "Cl", "note": "2p3/2 of Ti in Cl3Ti, bonded to 3 Cl, and to Ru of the surface; its own record has a doubt; its sort is unchecked against measurements. The runs have no spin, and for such a Ti cases with and without spin compare poorly.", "RPBE": 454.55, "PBEsol": 454.52}, {"member": "NMe₂", "note": "2p3/2 of Ti in C6H18N3Ti, bonded to 3 N, and to 3 Ru of the surface; its own record has a doubt; its sort is unchecked against measurements. The runs have no spin, and for such a Ti cases with and without spin compare poorly.", "RPBE": 454.54, "PBEsol": 454.49}]}, {"quantity": "shift from the substrate's own line, of a surface atom that the species has changed, in eV", "methods_and_checks": ["Plane-wave PAW DFT in VASP 6.6.1, as the difference of total energies with and without a core hole, corrected on a surface for the hole's periodic images. Each functional takes the same structure, which r²SCAN+rVV10 in our DFT code relaxed, mostly from a learned potential's proposal. Each element's binding energies are tied to one measured line, so the functionals' agreement on their size shows little, and it's their changes between members that test them. The runs have a frozen core, and on our test molecules r²SCAN's 2p shifts of Al, Si, P and S were on average 6 to 7% larger than all-electron PySCF's, by up to 0.6 eV, and some metals' were off by as large a share or more. A small shift whose initial- and final-state parts nearly cancel can be off by a larger one. A member with unlike atoms of an element gives the sort that its note names. Unless the quantity names an element, that atom can be of another element from one member to the next, as the one that binds comes first. Outside metals each face has its own zero, its vacuum level, so a change of binding energy between faces includes that of their potentials, and spectra wouldn't show it as it stands. Members can differ in their site and coverage, and their own records have the known errors."], "members": [{"member": "Cl", "note": "3d5/2 of surface Ru bonded to 9 Ru, and to Ti of the species; its own record has a doubt; its sort is unchecked against measurements", "r²SCAN": -0.4, "RPBE": -0.38, "PBEsol": -0.4}, {"member": "NMe₂", "note": "3d5/2 of surface Ru bonded to 9 Ru, and to N of the species; its sort is unchecked against measurements", "r²SCAN": -0.24, "RPBE": -0.23, "PBEsol": -0.2}], "agreement": {"margin": 0.1, "all methods": {"on_each_member's_sign": {"agree": 2, "disagree": 0}, "on_each_pair's_order": {"agree": 1, "disagree": 0}}, "RPBE against r²SCAN": {"on_each_member's_sign": {"agree": 2, "disagree": 0}, "on_each_pair's_order": {"agree": 1, "disagree": 0}, "mean_difference": 0.015, "mean_absolute_difference_as_percent_of_the_mean_size": 4.7, "mean_absolute_difference_in_changes_between_members_as_percent_of_their_mean_size": 6.3}, "PBEsol against r²SCAN": {"on_each_member's_sign": {"agree": 2, "disagree": 0}, "on_each_pair's_order": {"agree": 1, "disagree": 0}, "mean_difference": 0.02, "mean_absolute_difference_as_percent_of_the_mean_size": 6.2, "mean_absolute_difference_in_changes_between_members_as_percent_of_their_mean_size": 25.0}}}]}